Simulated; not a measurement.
{"formula": "LaSc3S6", "space_group": "P2_1/m", "property": "Seebeck coefficient against doping and temperature", "of": {"carriers": "electrons"}, "method": {"name": "Boltzmann equation at a constant relaxation time, on HSE06's bands with spin–orbit coupling, as our own script fitted them to its levels and r²SCAN's", "program": "The DFT code and BoltzTraP2 26.3.1", "known_error": "In our tests on 16 doped crystals with gaps under 1 eV in r²SCAN, it missed 66 measured coefficients by 20 μV/K in the median, and nine in ten by under 70. Our checks add no k-points between the lines that a note describes, so a value can occasionally be off by several times what they show, above all where many bands cross near an edge, as in a supercell."}, "notes": ["Each mass is that of one parabolic band with as many electrons and the same conductivity or Seebeck coefficient.", "The values without an axis are for grains of all orientations side by side. In so low a symmetry the axes are the conductivity's principal ones, which are found anew at each doping and temperature.", "While one sign of carrier conducts, the coefficient depends on how the relaxation time changes with energy, and not on its length. The second set of values has scattering in proportion to the density of states, which in doped crystals missed measurements by more, nearly always falling short, and sometimes had the wrong sign.", "The highest power factor is sought among the dopings of 10¹⁷ to 10²¹ per cm³ that give the coefficient the carriers' own sign, and leave the Fermi level within 0.5 eV of the gap.", "Doping only moves the Fermi level in the static crystal's bands, which is crude at 10²¹ per cm³. Phonon drag and polarons are left out, and whether the crystal can be so doped or so heated isn't calculated."], "values": {"net_doping_per_cm3": [1e+18, 1e+19, 1e+20, 1e+21], "seebeck_coefficient_microvolt_per_K": {"300 K": [-453, -258, -95, -13], "600 K": [-540, -343, -158, -32], "900 K": [-588, -391, -199, -52]}, "seebeck_coefficient_with_scattering_by_density_of_states_microvolt_per_K": {"300 K": [-409, -216, -61, -10], "600 K": [-492, -295, -115, -23], "900 K": [-542, -345, -158, -35]}, "seebeck_coefficient_by_axis_microvolt_per_K": {"best conducting": {"300 K": [-453, -259, -97, -16], "600 K": [-546, -349, -167, -36], "900 K": [-600, -402, -212, -57]}, "second": {"300 K": [-448, -253, -87, -10], "600 K": [-524, -327, -138, -24], "900 K": [-562, -364, -172, -40]}, "third": {"300 K": [-461, -266, -100, 6], "600 K": [-546, -349, -159, -9], "900 K": [-585, -388, -189, -32]}}, "conductivity_over_relaxation_time_1e18_per_ohm_m_s": {"300 K": [0.042, 0.42, 4.0, 22], "600 K": [0.039, 0.39, 3.7, 23], "900 K": [0.036, 0.36, 3.4, 23]}, "conductivity_over_relaxation_time_by_axis_1e18_per_ohm_m_s": {"best conducting": {"300 K": [0.069, 0.69, 6.5, 53], "600 K": [0.066, 0.65, 6.3, 53], "900 K": [0.063, 0.62, 6.1, 52]}, "second": {"300 K": [0.035, 0.35, 3.1, 9.5], "600 K": [0.03, 0.3, 2.7, 11], "900 K": [0.025, 0.25, 2.3, 11]}, "third": {"300 K": [0.022, 0.22, 2.2, 5.0], "600 K": [0.022, 0.22, 2.1, 5.8], "900 K": [0.02, 0.2, 1.9, 6.6]}}, "undoped_seebeck_coefficient_microvolt_per_K": {"900 K": 2}, "undoped_seebeck_coefficient_with_scattering_by_density_of_states_microvolt_per_K": {"900 K": 8}, "undoped_seebeck_coefficient_by_axis_microvolt_per_K": {"best conducting": {"900 K": -397}, "second": {"900 K": 503}, "third": {"900 K": -158}}, "undoped_conductivity_over_relaxation_time_1e18_per_ohm_m_s": {"900 K": 0.00057}, "undoped_conductivity_over_relaxation_time_by_axis_1e18_per_ohm_m_s": {"best conducting": {"900 K": 0.00071}, "second": {"900 K": 0.00067}, "third": {"900 K": 0.00033}}, "undoped_carriers_of_each_sign_per_cm3": {"900 K": 7900000000000000.0}, "fermi_level_above_the_conduction_band_bottom_eV": {"300 K": [-0.07, -0.01, 0.1, 0.44], "600 K": [-0.2, -0.08, 0.07, 0.44], "900 K": [-0.35, -0.17, 0.04, 0.44]}, "conductivity_mass_in_electron_masses": {"300 K": [0.67, 0.68, 0.71, 1.3], "600 K": [0.72, 0.72, 0.76, 1.2], "900 K": [0.78, 0.79, 0.82, 1.2]}, "seebeck_mass_in_electron_masses": {"300 K": [0.73, 0.73, 0.73, 0.45], "600 K": [0.72, 0.72, 0.71, 0.54], "900 K": [0.7, 0.69, 0.68, 0.58]}, "highest_power_factor_over_relaxation_time_1e10_W_per_m_K2_s": {"300 K": 3.8, "600 K": 9.3, "900 K": 14}, "doping_at_that_power_factor_per_cm3": {"300 K": 5e+19, "600 K": 1e+20, "900 K": 2e+20}, "seebeck_coefficient_at_that_power_factor_microvolt_per_K": {"300 K": -136, "600 K": -153, "900 K": -166}, "gap_of_these_bands_eV": 1.45}, "structure": {"cell": {"a": 10.72, "b": 3.838, "c": 10.926, "beta": 109.42}, "sites": [["La", "2e", 0.0553, 0.25, 0.2008], ["Sc", "2e", 0.1612, 0.25, 0.5912], ["Sc", "2e", 0.4513, 0.25, 0.3364], ["Sc", "2e", 0.6766, 0.25, 0.9986], ["S", "2e", 0.1286, 0.25, 0.9649], ["S", "2e", 0.3892, 0.25, 0.5536], ["S", "2e", 0.477, 0.25, 0.1117], ["S", "2e", 0.7189, 0.25, 0.7654], ["S", "2e", 0.7952, 0.25, 0.252], ["S", "2e", 0.9189, 0.25, 0.5847]], "relaxed_in": "r²SCAN", "starting_structure": "a calculated one from the Alexandria database"}, "ground_state": {"method": "r²SCAN", "program": "dft", "energy_above_hull_meV_per_atom": 32, "magnetic_order": "none"}, "notes_on_the_results": {"notes": ["The bands are r²SCAN's, corrected by a fit to HSE06's own levels at 36 k-points. Near the edges the fit misses a point that is left out of it by about 2 meV, on average.", "The bands have a gap of 1.45 eV, against a gap of 0.96 eV in r²SCAN with spin–orbit coupling. HSE06 places f bands only roughly, so these results would be unreliable if the narrow f bands of La lay near a band edge, which this calculation doesn't tell.", "Within 0.3 eV of their bottom, the conduction bands have minima at Γ (one valley).", "The sums count the calculated bands' states within 1.2 eV of the band edges, with BoltzTraP2's limit on the Fermi function's argument (fd._FD_XMAX) set to 60. For the second set, our script finds the mean squared velocity at each energy in bins of 0.005 meV, on up to eight randomly shifted k-meshes.", "BoltzTraP2 interpolated the bands from 354 k-points that symmetry leaves distinct, and misses further points near the edges by about 1 meV. The crystal's lattice planes lie up to 10.3 Å apart, so each k-point near a band edge was put on a line of 12 across the zone, at right angles to those planes. As a check, the sums were repeated with lines of half as many, and with a Fourier series that is smoother from one line to the next, each time with other random shifts. That changes the given tables of Seebeck coefficients and conductivities by 3% or less, with a coefficient's size taken as at least 86 μV/K and at most 500.", "The undoped values hang on the gap, and the coefficient above all on the assumption that electrons and holes have the same relaxation time. At 900 K they hold only for a perfect crystal, since a real one's defects can outnumber so few carriers. At 300 and 600 K so few carriers cross the gap that they aren't given.", "The remaining notes are on the crystal's structure and ground state.", "At its size, the gap in r²SCAN is typically 20 to 40% too narrow, by our tests, and can be under half the real one."]}, "run_times": {"this_property": ["r²SCAN+SOC single point with band energies, 5 runs (20 atoms, 48 k-points): from 21 s (bands at 6 k-points) to 93 s (bands at 60 k-points) on 16 vCPUs (Intel Xeon), summing to 4.9 min.", "Gaussian-process model of a hybrid's correction to the bands, 3 runs: 1 to 2 s each on 4 vCPUs (AMD EPYC), summing to 5 s.", "HSE06+SOC single point with band energies, 4 runs (20 atoms, 15 k-points, light settings): from 77 s (bands at 6 k-points) to 2.0 min (bands at 9 k-points) on 32 vCPUs (Intel Xeon), summing to 6.1 min.", "r²SCAN+SOC single point with band energies, 3 runs (20 atoms, 48 k-points): from 2.1 min to 5.1 min (both of those: bands at 69 k-points) on 16 vCPUs (Intel Xeon), summing to 10 min.", "BoltzTraP2, band interpolation and Boltzmann transport, 3 runs (20 atoms, 10 bands): from 9 s to 10 s (both of those: 354 irreducible k-points) on 4 vCPUs (Intel Xeon), summing to 28 s.", "BoltzTraP2, band interpolation and search for valleys (20 atoms, 10 bands, 152 irreducible k-points): 3 s on 4 vCPUs (Intel Xeon).", "Together these used 7.3 vCPU-hours."]}}